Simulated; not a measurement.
{"step": "CNH* → NH* + C*", "face": "HfN(100)", "about": "Part of a network of reactions for the thermal atomic layer deposition of HfN on itself. The slab was cut from the crystal at rev-vdW-DF2's lattice (a = 4.529 Å), and is 6.9 Å thick, with its lowest 50% of atoms held and Hf and N outermost. In rev-vdW-DF2 it had the lowest surface energy of 6 endings with the film's own formula, of 6 low-index faces that aren't polar, each in its smallest cell. In rev-vdW-DF2's tests of this slab with Cl, CO and an adatom, a finer k-mesh than the energies' moved an energy of adsorption by up to 0.02 eV (1.1%), a wider cell (where the site was the same) by 0.01 eV (0.6%), and more held layers by 0.07 eV (3.0%), where the percentages are of those energies' mean size. Its low work function can bring the program's warning of density in the vacuum, but 7.5 Å more vacuum moved the energies of NH₃, NH₂ and Br by at most 0.001 eV (0.1% of their binding). Vibrations are taken on a rigid slab, so by the reduced mass the stretch of a bond to one of its N, other than H's, can be a quarter or more too low.", "method": "Plane-wave PAW DFT in our DFT code. rev-vdW-DF2 made the structures and vibrations, from starts that learned potentials proposed, and r²SCAN+rVV10, optB88-vdW and RPBE are single points on those structures. optB88-vdW is close kin to rev-vdW-DF2, so their agreement shows little, and RPBE has no dispersion, so it binds large fragments too weakly. A star marks what is adsorbed. Each fragment is alone in its cell on a clean face, where a film that grows is crowded and rough. Energies are electronic, with no zero-point energy unless they say so. The slab is Hf40N40, with its lowest 40 atoms held, in a cell of 1.03 nm² by 22.5 Å, with a dipole correction. Its k-mesh is 2×2 shifted for structures and 3×3 for energies, which are extrapolated from a Gaussian smearing of 0.2 eV. Each energy had a search for lower electronic states. rev-vdW-DF2's also tested for a magnet, and the other methods have spin only where it found one. Wavenumbers are with the slab held still, so by the reduced mass the stretch of a bond to one of its atoms is too low, by up to about half where that atom is much the lighter. Reactants and products are each at their lowest found, and apart, from runs that aren't among those timed here. Atoms count as bonded within 1.22 times the sum of their covalent radii plus 0.1 Å, and hollows of different stacking aren't told apart.", "search": "The learned potential PET-MAD began 18 scans and 40 guesses with the bonds half made, and refined the lowest, which it also tried at 24 other places. Another learned potential climbed from 32 copies of the lowest tops. DFT tried 1 of the lowest paths, and a lower one may exist. Moves between sites and conformers are taken to be faster than the step. One calculator jumped between all these structures, which is the likely cause of any warning on its trajectory's energy.", "known_errors": ["Against 15 barriers of small molecules on Ru, Rh, Ir and NiAl, derived from measurements (three are those of functionals that match molecular beams, one of them RPBE), the mean absolute error was 0.41 eV (46% of the mean size) in rev-vdW-DF2, 0.50 (55%) in r²SCAN+rVV10, 0.35 (39%) in optB88-vdW and 0.16 (18%) in RPBE. On average rev-vdW-DF2 put the 7 from the gas 0.56 eV (77%) too low, the 5 splittings on the surface 0.29 eV (31%) too low and the 3 recombinations 0.28 eV (22%) too high. In rev-vdW-DF2, 29 differences between them of over 0.2 eV (0.87 on average) were 58% off, and 86% had the right sign. So rev-vdW-DF2 missed our pass mark (0.2 eV and 25%, with differences under 50% off and 85% right in sign). RPBE met it. Trends between faces are barely tested. No measured case had a halogen, a precursor or a large ligand, or was on Mo or a silicide.", "A random 162 steps were searched again on PET-MAD alone, about three times as hard and from another seed. In rev-vdW-DF2 its top was over 0.1 eV lower (about 14% of a typical barrier) in 24, and that much higher in 11. Only 10 of the lower ones were converged saddles that lead to the products, and those were at most 0.5 eV lower.", "As a test of the program alone, VASP made r²SCAN+rVV10 single points on the same structures for 1099 steps of smaller fragments without spin. Its barriers differed from our DFT code's by a mean 0.004 eV (0.6% of their mean size), and by at most 0.03."], "outcome": "The top is a saddle that was converged on DFT's forces, with a negative curvature along its mode. DFT relaxations from its two sides gave the structures before and after it. Those could stop at 0.05 eV/Å, so either may be a shelf and no true minimum.", "top_above_the_reactants_eV": {"rev-vdW-DF2": 1.34, "r²SCAN+rVV10": 1.24, "optB88-vdW": 1.32, "RPBE": 1.42, "range": "0.18 eV, 14% of their mean size (0.10 eV without RPBE)"}, "reaction_energy_eV": {"rev-vdW-DF2": 0.68, "r²SCAN+rVV10": 0.41, "optB88-vdW": 0.58, "RPBE": 0.51, "range": "0.27 eV, 50% of their mean size (0.27 eV without RPBE)", "signs": "agree"}, "rates": {"about": "By transition-state theory, at kT/h over the highest in free energy of the top and the two sides, with no tunnelling, diffusion or count of equivalent paths. Where two fragments meet, a constant is per site, and is to be multiplied by both coverages. The adsorbate's atoms vibrate harmonically on a rigid slab, with imaginary modes and those under 50 cm⁻¹ raised to that, which understates the entropy of what is loosely bound.", "°C": [200, 300, 400], "forward": {"rev-vdW-DF2_zero_point_change_to_the_top_eV": -0.05, "rev-vdW-DF2_prefactor_over_the_top_at_300_°C_per_s": "3.2e+12", "log10_rate_constant_per_s": {"rev-vdW-DF2": [-1.3, 1.2, 2.9], "r²SCAN+rVV10": [-0.2, 2.0, 3.6], "optB88-vdW": [-1.1, 1.3, 3.0], "RPBE": [-2.1, 0.5, 2.3], "range": [1.9, 1.5, 1.3], "range_without_RPBE": [1.1, 0.8, 0.7]}}, "backward": {"rev-vdW-DF2_zero_point_change_to_the_top_eV": 0.01, "rev-vdW-DF2_prefactor_over_the_top_at_300_°C_per_s": "1.2e+12", "log10_rate_constant_per_s": {"rev-vdW-DF2": [4.9, 6.1, 7.0], "r²SCAN+rVV10": [3.1, 4.7, 5.7], "optB88-vdW": [4.1, 5.5, 6.4], "RPBE": [2.3, 4.0, 5.2], "range": [2.6, 2.1, 1.8], "range_without_RPBE": [1.8, 1.4, 1.3]}}}, "in_rev-vdW-DF2": {"apart": {"CNH*": "C to 2 Hf; N to 1 Hf", "C*": "C to 4 Hf and 1 N", "NH*": "N to 1 Hf"}, "along_the_path": {"before": {"eV_against_the_top_on_the_structures_mesh": -1.05, "parting_C1–N2_Å": 1.43, "bonded": "C to 3 Hf and 1 N; N to 2 Hf"}, "top": {"eV_against_the_top_on_the_structures_mesh": 0.0, "parting_C1–N2_Å": 2.26, "bonded": "C to 4 Hf and 1 N; N to 2 Hf"}, "after": {"eV_against_the_top_on_the_structures_mesh": -0.01, "parting_C1–N2_Å": 2.44, "bonded": "C to 4 Hf and 1 N; N to 2 Hf"}}, "at_the_top": {"bonds_to_the_slab_Å": {"C1–N(s)": [1.42], "C1–Hf(s)": [2.27, 2.27, 2.67, 2.68], "N2–Hf(s)": [2.17, 2.17]}, "own_bonds_Å": {"N2–H3": 1.02}, "bader_charge_e": -1.47, "bader_charges_e": {"C1": -0.5, "N2": -1.31, "H3": 0.34}, "work_function_eV": {"clean": 2.87, "with_it": 3.15}, "d_band_centre_of_the_bonded_atoms_when_clean_eV": 1.44, "largest_move_of_a_slab_atom_Å": 0.36, "wavenumbers_cm-1": "109i 312 345 456 515 643 753 764 3405", "structure_Å": "C1 0.00 0.00 1.04; N2 -0.67 2.03 1.76; H3 -0.52 1.59 2.67; Hf(s) 0.80 2.41 0.20; Hf(s) 1.90 -0.60 -0.05; Hf(s) -2.08 1.47 0.20; Hf(s) -1.17 -1.61 -0.06; N(s) -0.14 0.43 -0.30"}}, "run_times": ["a search for a fragment's poses with the learned potential PET-MAD (83 atoms): 134 s on 16 vCPUs (AMD EPYC).", "a search for a step's saddles with the learned potential PET-MAD (83 atoms): 828 s on 16 vCPUs (AMD EPYC).", "rev-vdW-DF2 search for a saddle and its ends in our DFT code, with the learned potential PET-MAD choosing the steps (83 atoms): 596 s on 16 vCPUs (Intel Xeon).", "rev-vdW-DF2 relaxation of a slab in our DFT code (80 atoms): 41 s on 16 vCPUs (AMD EPYC).", "rev-vdW-DF2 single point on a slab in our DFT code, with a search for lower electronic states, 3 runs (80 to 83 atoms): 29 to 669 s each on 16 vCPUs (AMD EPYC, Intel Xeon).", "r²SCAN+rVV10 single point on a slab in our DFT code, with a search for lower electronic states, 2 runs (80 to 83 atoms): 203 to 399 s each on 16 vCPUs (AMD EPYC, Intel Xeon).", "optB88-vdW single point on a slab in our DFT code, with a search for lower electronic states, 2 runs (80 to 83 atoms): 94 to 164 s each on 16 vCPUs (AMD EPYC, Intel Xeon).", "RPBE single point on a slab in our DFT code, with a search for lower electronic states, 2 runs (80 to 83 atoms): 51 to 59 s each on 16 vCPUs (AMD EPYC).", "searches for saddles and their ends with a learned potential, and not DFT (83 atoms): 22 s on one shared H100.", "rev-vdW-DF2 force constants of an adsorbate by finite differences in our DFT code (83 atoms): 444 s on 16 vCPUs (AMD EPYC)."]}